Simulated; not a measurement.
{"material": "amorphous ZrO₂", "defect": "Hf in place of Zr", "method": "These results are calculated by density functional theory, in the hybrid HSE06 unless a key names another functional. The film is modelled by 6 periodic cells, with no surface, which were chosen from 12 for a low energy and a wide gap. First the learned potential PET-MAD-S 1.6 quenched them from the melt at about 70 K/ps, with springs to keep hot anions from pairing. r²SCAN then aged each by keeping whichever of over 100 local disturbances lowered it, and r²SCAN+rVV10 relaxed it to zero stress. Plain r²SCAN then relaxed its atoms once more. Each site is a random Zr atom of a cell. The film only relaxes about the defect, and isn't melted or annealed with it, so an impurity that was there during growth may be bonded otherwise. Our plane-wave PAW DFT code relaxed each charge at fixed volume and spin, first in r²SCAN (500 eV) from distorted starts and from the neighbouring charges' structures, and then in HSE06 (450 eV) from the best of those, at Γ. Spin–orbit coupling and zero-point motion are left out. Charged cells have Kumagai and Oba's correction, and vertical levels that of Gake et al., both in our own code, with the film's dielectric constants from perturbation theory in r²SCAN, at Γ in one to three of its cells.", "known_error": "In our tests, mostly on vacancies, H and main-group guests in oxides and nitrides, a site's thermodynamic level in HSE06 moved by 0.05 eV in VASP at the same structures (root mean square), by 0.2 in a cell four times as large, and by 0.2 with 60% more starts, which moved a mean of six sites by 0.1. Most hardly moved, and a few by 1 eV or more. Those starts moved HSE06's vertical levels by 0.4 eV, and formation energies in both HSE06 and r²SCAN by 0.2, apart from two sites in Si₃N₄. Where we compared them, HSE06's gaps of such cells lay from about 1.5 eV under measured ones (SiO₂ and AlN) to about 1 over (Nb₂O₅), so whether a level near an edge is in a real film's gap isn't settled.", "check_against_measurements": "In HSE06, eleven vertical levels in amorphous oxides were 0.9 eV from measured absorption, photoemission and detrapping energies (root mean square), which misses our bar of 0.6, though an absorption also has the attraction that these leave out. The error in a change was 1.2 eV, against 2.1 for predicting none. HSE06's thermodynamic levels in two silicate glasses failed against redox potentials in melts: under 80% of pairs were in order, and changes were worse than predicting none. A melt compensates each charge and these cells don't, and the errors follow the defect's charge, by about 1 eV for each unit.", "definitions": "A level is the Fermi level at which two relaxed charges are equal in energy, whatever barrier lies between them. A vertical level keeps the atoms of its first charge, and has no attraction between electron and hole. Each method's edges are its own highest filled and lowest empty levels of the same cell with nothing added. They can be tail states, and they and the film's own traps can lie on the miscoordinated atoms that a fast quench leaves. U is the level at which a charge gains an electron less that at which it loses one. It is given only at sites where every carrier is on or beside the defect, and the spin on the Hf changes in both steps with no bond between anions made or broken, so its mean needn't be the difference of the mean levels. A carrier counts as spread if under about half of it lies in a sphere of 15 atoms' volume. So small a cell can't hold a shallow, hydrogen-like state. A state with no unpaired electron is spin-restricted. Each method has its own state of each charge, which is the lowest that it found, except that one with a spread carrier has to be 0.7 eV lower to count, and one with a carrier trapped elsewhere 0.5 eV. Charges that weren't tried can be lower, as the film itself can trap further carriers. A bond is any contact within 0.45 Å of the covalent radii's sum that no third atom bridges at over 80°. Formation energies have the Fermi level at the method's own valence edge, and exchange atoms with hcp Hf and ω-Zr. They leave out what the glass itself gained, where undoing the defect shows a gain. If the Hf held all the change, its formal valence would be the charge plus 4. An atom's spin or share is that in its Voronoi cell.", "charges_tried": ["+1", "0", "−1"], "site": "4 of 6", "place_angstrom": [2.59, 6.54, 3.58], "bonds_of_the_Zr_that_was_there_in_r2scan": "O at 2.05, O at 2.05, O at 2.06, O at 2.09, O at 2.19, O at 2.23, O at 2.37 Å", "the_host_cells_atoms_by_number_of_bonds_in_r2scan": {"O": {"2": 1, "3": 39, "4": 31, "5": 1}, "Zr": {"5": 1, "6": 10, "7": 18, "8": 6, "9": 1}}, "structure_before_relaxing_made_from_the_r2scan_host": {"lattice_angstrom": [[11.041, -0.107, 0.122], [-0.105, 10.782, 0.028], [0.122, 0.026, 10.953]], "positions_angstrom": {"O1": [5.51, 8.08, 8.32], "O2": [8.86, 9.59, 6.84], "O3": [7.61, 2.28, 3.08], "O4": [1.16, 2.98, 8.62], "O5": [11.15, 0.5, 3.02], "O6": [10.38, 8.75, 3.16], "O7": [1.52, 3.02, 2.98], "O8": [6.47, 6.99, 5.69], "O9": [3.62, 4.67, 4.07], "O10": [1.68, 5.75, 6.64], "O11": [10.13, 2.62, 3.97], "O12": [0.01, 10.02, 5.31], "O13": [8.97, 2.96, 6.81], "O14": [3.44, 6.19, 1.74], "O15": [5.95, 10.81, 1.0], "O16": [10.96, 1.45, 0.61], "O17": [1.36, 7.7, 2.43], "O18": [6.65, 10.37, 7.87], "O19": [3.98, 9.47, 10.57], "O20": [6.3, 4.5, 7.44], "O21": [0.98, 7.93, 10.6], "O22": [0.72, 5.46, 1.34], "O23": [4.55, 5.43, 10.55], "O24": [4.47, 9.23, 6.11], "O25": [5.47, 8.26, 1.84], "O26": [9.02, 11.32, 9.09], "O27": [6.74, 1.75, 6.03], "O28": [7.2, 5.17, 1.77], "O29": [3.93, 6.95, 5.13], "O30": [5.68, 6.32, 3.46], "O31": [2.52, 0.99, 10.52], "O32": [7.64, -1.32, 10.39], "O33": [5.76, 2.84, 0.75], "O34": [9.82, 8.29, 8.94], "O35": [1.56, 7.88, 5.03], "O36": [2.75, 9.08, 8.3], "O37": [1.91, 10.08, 1.52], "O38": [4.08, 3.5, 6.29], "O39": [7.22, 4.72, 9.86], "O40": [0.88, 5.55, 4.19], "O41": [8.94, 8.22, 0.98], "O42": [7.56, 8.13, 3.37], "O43": [6.88, 9.59, 5.28], "O44": [6.84, 4.45, 4.73], "O45": [9.06, 0.79, 5.12], "O46": [0.67, 7.89, 7.31], "O47": [8.34, 10.53, 2.71], "O48": [5.5, -0.41, 3.36], "O49": [9.83, 6.15, 10.54], "O50": [5.21, 0.97, 9.47], "O51": [3.99, 3.34, 8.91], "O52": [4.86, 1.91, 4.15], "O53": [9.47, 3.35, 9.7], "O54": [9.57, 6.08, 2.7], "O55": [1.84, 5.56, 9.3], "O56": [7.26, 2.23, 8.6], "O57": [9.19, 7.46, 5.36], "O58": [6.47, 7.07, 10.67], "O59": [8.13, 1.59, 0.54], "O60": [2.18, 0.72, 4.27], "O61": [10.13, 5.5, 7.65], "O62": [3.83, 1.21, 1.72], "O63": [4.37, 0.84, 7.04], "O64": [9.39, 4.86, 4.84], "O65": [3.43, 8.74, 3.34], "O66": [2.5, 3.34, 0.59], "O67": [1.54, 2.87, 5.88], "O68": [10.7, 0.94, 7.19], "O69": [9.55, 3.51, 1.63], "O70": [7.68, 6.7, 8.24], "O71": [0.52, 10.59, 9.18], "O72": [4.08, 5.98, 7.49], "Zr73": [10.72, 9.62, 7.65], "Zr74": [2.8, 7.58, 6.77], "Zr75": [7.3, 9.25, 1.59], "Zr76": [3.0, 2.78, 4.47], "Zr77": [8.45, 4.33, 8.25], "Zr78": [0.15, 6.69, 9.0], "Zr79": [5.44, 2.51, 7.7], "Zr80": [7.26, 0.61, 10.04], "Zr81": [8.38, 7.53, 10.12], "Zr82": [1.66, 1.44, 1.62], "Zr83": [7.89, 3.7, 0.48], "Zr84": [10.78, 4.38, 3.03], "Zr85": [10.85, 1.71, 9.5], "Zr86": [5.32, 11.05, 5.41], "Zr87": [4.04, 9.83, 1.67], "Zr88": [5.87, 1.57, 2.38], "Zr89": [5.1, 5.24, 5.52], "Zr90": [5.41, 8.26, 4.19], "Zr91": [10.85, 6.29, 5.84], "Zr92": [1.23, 9.45, 3.61], "Zr93": [1.96, 9.71, 10.28], "Zr94": [7.88, 6.15, 3.91], "Zr95": [2.4, 4.1, 7.58], "Zr96": [9.0, 9.47, 4.52], "Zr97": [2.4, 5.25, 0.23], "Zr98": [5.48, 6.19, 1.32], "Zr99": [8.26, 3.01, 4.91], "Zr100": [0.26, 1.38, 5.06], "Zr101": [9.49, 1.45, 2.2], "Zr102": [7.15, 8.35, 7.05], "Zr103": [4.1, 2.28, 10.67], "Zr104": [10.69, 7.28, 1.55], "Zr105": [8.44, 0.9, 7.16], "Zr106": [4.62, 9.93, 8.41], "Zr107": [5.67, 6.0, 8.92], "Hf108": [2.59, 6.54, 3.58]}}, "gap_in_hse06_ev": 4.98, "gap_in_r2scan_ev": 3.82, "levels": [{"charges": "+1/0", "above_valence_edge_in_hse06_ev": 0.91, "below_conduction_edge_in_hse06_ev": 4.07, "above_valence_edge_in_r2scan_ev": 0.25, "notes_on_hse06": ["Here a carrier lies mainly on the film's atoms beyond the defect's first neighbours at charge +1, in a trap that the film has anyway or that the defect made."]}, {"charges": "0/−1", "above_valence_edge_in_hse06_ev": 4.42, "below_conduction_edge_in_hse06_ev": 0.55, "above_valence_edge_in_r2scan_ev": 3.6, "notes_on_hse06": ["Here a carrier lies mainly on the film's atoms beyond the defect's first neighbours at charge −1, in a trap that the film has anyway or that the defect made."]}], "states_in_hse06": [{"charge": "+1", "unpaired_electrons": 1, "carriers": "some trapped elsewhere in the film", "lowest_of_the_charges_tried_at_fermi_levels": "below 0.91 eV", "formation_energy_in_r2scan_ev": -0.44, "correction_included_in_hse06_ev": 0.16, "bonds_of_the_added_Hf": "O at 2.05, O at 2.05, O at 2.07, O at 2.12, O at 2.14, O at 2.18, O at 2.35 Å", "atoms_with_most_spin": [{"atom": "O6", "spin": 0.55, "from_the_added_atom_angstrom": 4.0, "bonds": "Zr at 2.12, Zr at 2.23, Zr at 2.26 Å"}, {"atom": "O17", "spin": 0.4, "from_the_added_atom_angstrom": 2.1, "bonds": "Zr at 2.06, Hf at 2.12, Zr at 2.14 Å"}], "unpaired_electrons_tried_in_either_method": [1], "starts": {"HSE06": 3, "r²SCAN": 8}, "largest_force_ev_per_angstrom": 0.014, "relaxed_positions_of_atoms_that_moved_over_0.15_angstrom": {"O6": [10.49, 8.74, 3.03], "O17": [1.19, 7.7, 2.54], "O24": [4.65, 9.23, 6.14], "O57": [9.31, 7.46, 5.22], "O70": [7.61, 6.84, 8.24], "Zr102": [6.98, 8.44, 7.05], "Zr104": [10.64, 7.2, 1.43]}}, {"charge": "0", "unpaired_electrons": 0, "lowest_of_the_charges_tried_at_fermi_levels": "above 0.91 eV and below 4.42 eV", "formation_energy_in_r2scan_ev": -0.19, "bonds_of_the_added_Hf": "O at 2.04, O at 2.05, O at 2.06, O at 2.08, O at 2.17, O at 2.20, O at 2.33 Å", "unpaired_electrons_tried_in_either_method": [0], "starts": {"HSE06": 1, "r²SCAN": 7}, "largest_force_ev_per_angstrom": 0.024}, {"charge": "−1", "unpaired_electrons": 1, "carriers": "some trapped elsewhere in the film", "lowest_of_the_charges_tried_at_fermi_levels": "above 4.42 eV", "formation_energy_in_r2scan_ev": 3.42, "correction_included_in_hse06_ev": -0.01, "bonds_of_the_added_Hf": "O at 2.04, O at 2.05, O at 2.06, O at 2.09, O at 2.17, O at 2.19, O at 2.32 Å", "atoms_with_most_spin": [{"atom": "Zr106", "spin": 0.38, "from_the_added_atom_angstrom": 6.2, "bonds": "O at 2.08, O at 2.10, O at 2.17, O at 2.23, O at 2.26, O at 2.37, O at 2.40 Å"}, {"atom": "Zr93", "spin": 0.27, "from_the_added_atom_angstrom": 5.4, "bonds": "O at 2.03, O at 2.04, O at 2.13, O at 2.14, O at 2.22, O at 2.34 Å"}], "unpaired_electrons_tried_in_either_method": [1], "starts": {"HSE06": 2, "r²SCAN": 8}, "largest_force_ev_per_angstrom": 0.013, "relaxed_positions_of_atoms_that_moved_over_0.15_angstrom": {"O24": [4.63, 9.26, 6.12], "O36": [2.7, 8.91, 8.26], "O70": [7.62, 6.88, 8.24], "Zr102": [6.96, 8.47, 7.07], "Zr106": [4.48, 9.97, 8.37]}}]}